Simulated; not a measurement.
{"formula": "Cs3Ge2Cl7", "space_group": "I4/mmm", "property": "refractive index and optical absorption", "method": {"name": "r²SCAN+rVV10 by independent particles, moved to HSE06's gap, without excitons, local fields, phonons or spin–orbit coupling", "program": "dft", "known_error": "In our tests on 54 crystals with direct gaps over 1.2 eV, it missed the refractive index measured below the gap by 3% on average, while Abbe numbers were about a quarter too high, and absorption near the edge was often only half the measured."}, "notes": ["The onsets share the error of HSE06's gap. In our tests on 31 oxides and halides of Zn, Cd, Ga, In, Ge, Sn or Sb, HSE06's gap was nearly always narrower than the measured one, by 0.55 eV on average.", "Coordinates of k are in the reciprocal axes of the conventional cell.", "The remaining notes are on the crystal's structure and ground state.", "The gap of a halide in r²SCAN+rVV10 is typically 25 to 35% too narrow, by our tests."], "caution": "Some of these results are doubtful; see the notes after them.", "structure": {"cell": {"a": 5.226, "c": 27.457}, "sites": [["Cs", "2a", 0, 0, 0], ["Cs", "4e", 0, 0, 0.1822], ["Ge", "4e", 0, 0, 0.4027], ["Cl", "2b", 0, 0, 0.5], ["Cl", "4e", 0, 0, 0.3075], ["Cl", "8g", 0, 0.5, 0.0953]], "relaxed_in": "r²SCAN+rVV10", "starting_structure": "a calculated one from the Alexandria database"}, "values": {"refractive_index_at_long_wavelengths": 2.11, "electronic_permittivity": 4.47, "refractive_index_at_589_nm": 2.29, "refractive_index_at_589_nm_by_polarisation": {"across c": 2.39, "along c": 2.1}, "birefringence_at_long_wavelengths": 0.192, "birefringence_at_589_nm": 0.292, "abbe_number": null, "onset_of_direct_absorption_at_1_per_μm_eV": 1.82, "onset_above_band_gap_eV": 0.0, "onset_of_direct_absorption_at_10_per_μm_eV": 2.65, "direct_absorption_at_589_nm_per_μm": 6.5, "efficiency_of_an_ideal_solar_cell_0.5_μm_thick_by_direct_absorption_percent": 26.6}, "ground_state": {"method": "r²SCAN+rVV10", "program": "dft", "energy_above_hull_meV_per_atom": 18, "magnetic_order": "none"}, "notes_on_the_results": {"notes": ["Every transition is moved up by 0.46 eV, which makes the least direct gap 1.82 eV, as in HSE06. That is also its band gap.", "The transition across r²SCAN+rVV10's least direct gap, at the zone-boundary point k = (0.5, 0.5, 0), is allowed: its Kane energy 2|p|²/m is 3.68 eV, as a mean over polarisations (5.5 across c and 0.00 along c). Another strong transition lies only 0.05 eV higher, and isn't counted.", "Some polarisation reaches 1 per μm at 1.82 eV, and at 2.70 eV all of them do, a spread of 0.88 eV. By axis, it is first reached at 1.82 eV across c and 2.70 eV along c.", "Up to 9 eV, the mean ε₂, smoothed by 0.1 eV, has peaks of 3.4 at 3.5 eV, 3.6 at 4.3 eV, 2.8 at 5.6 eV and 2.7 at 6.6 eV.", "Light of 589 nm lies above the direct gap, so the index there is the real part of a complex one, which we haven't tested and which can change fast with the wavelength. The mean index doesn't rise from 656 nm to 486, where it is 2.50 and 2.37, so it has no Abbe number.", "Sunlight (AM1.5G) offers 19.1 mA/cm² above the band gap of 1.82 eV, of which a film 500 nm thick on a mirror, with no reflection at its front, absorbs 19.0. With only the radiative loss of a perfect absorber with that gap, a film's efficiency would be 26.6%.", "Spin–orbit coupling, which is left out, narrows the band gap by 0.06 eV, and may move the onsets by as much."]}, "run_times": {"this_property": ["HSE06 single point with band energies (12 atoms, 49 k-points, bands at 2 k-points): 24 s on 16 vCPUs (Intel Xeon).", "r²SCAN+rVV10 single point with independent-particle optics (12 atoms, 49 k-points, 118 bands, k·p interpolation between the k-points): 71 s on 4 vCPUs (Intel Xeon).", "r²SCAN+rVV10 single point with independent-particle optics (12 atoms, 49 k-points, 1 k-point for the optics, 20 empty bands): 44 s on 4 vCPUs (Intel Xeon).", "Together these used 14 vCPU-minutes."]}}